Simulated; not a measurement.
{"series": "Guests put into the same voids of amorphous Ti₄₂C₁₇N₄₁, in which only the guest changes", "guest": "Re", "host": "amorphous Ti₄₂C₁₇N₄₁", "what": "One extra Re atom, put in turn into each cell's roomiest void and the roomiest that lies 4.5 Å or more from that, and the lowest way that was found out of the place in which it comes to rest. That can be the site of a host atom, which it has pushed away. These are single hops, often uphill or with neighbours moving too, and not a path across the film.", "method": "Plane-wave PAW DFT in our DFT code, in neutral cells at the host's own lattice, with a Gaussian smearing of 0.1 eV and no vibrational terms. r²SCAN relaxed the atoms to about 0.025 eV/Å, and ran climbing-image elastic bands to 0.06, at the one k-point (¼, ¼, ¼) and without the program's default test that a top has only one unstable direction. Its energies are single points with a search for lower electronic states, on a shifted 2×2×2 mesh, with a smooth cutoff centred on 510 eV, and are extrapolated to no smearing. PBEsol and RPBE have the same structures, scaled to the host's volume in that functional, with no relaxation or search of their own, so a very low barrier can come out negative. They start from r²SCAN's state, or for a foreign guest from V to Ni afresh, with a moment on it.", "search": "The learned potential PET-MAD-S 1.6 let the guest fall, up to six times, to any lower state that it found within 2 Å or behind a barrier under 0.3 eV. It then pulled it in up to 16 directions until it rested in a well 2 Å or more away, and relaxed up to six of those paths. r²SCAN ran up to four of the lowest. From r²SCAN's start, another learned potential then made bands to up to 32 points around the guest, and r²SCAN ran up to three of the lowest. Where r²SCAN met a lower start, both searches proposed again from there, for up to six rounds in all. r²SCAN's lowest band from the last start that moves the guest 1.8 Å or more is given, with any that ends in a well preferred. In 2 of the voids a like guest's result pointed to a much lower path or site, so its path, or its whole structure with this guest in its place, was tried too, with more rounds from any lower start. ", "definitions": "The solution energy is the cell's with the guest, less the host's and that of an atom of the guest's element. Where the host relaxed to a lower state once the guest was taken out, that state is the reference (host_settled_by_eV). The barrier is the path's top over its start, and the top over the element is the sum of those two. Any settling of the glass along the path counts in its top and end. Where the guest's resting place includes the chief moves of a still lower state, which the same cell reached once a guest was taken out in another run, that one is the reference (host_settled_in_another_run_by_eV). An element's reference is its crystal, relaxed in each functional: hexagonal close-packed Re. A rate is (kT/h) exp(−barrier/kT), with that prefactor assumed, for a guest that is already at the start. It ignores the hop back, and so is no rate of diffusion. Neighbours lie within 0.45 Å of the sum of the two covalent radii. Charges and volumes are Bader's, and are null where the program warned of unstable basins at or beside the guest, and for Be, whose charges proved erratic. Moments are Hirshfeld's, and in a host that is otherwise no magnet a small one on the cell alone may be an artefact. atoms_near lists those within 3.6 Å of the guest, by their x, y and z from it in Å. band is at the one k-point, and gives each image's distance of the guest from its start in Å, and its energy in eV. Of the other bands, an unfinished one was usually stopped as too high, so its top is no saddle, and one to no well ends under 0.05 eV below its top. band's_warnings are the program's own codes. estimated_change_at_a_relaxed_volume_eV comes from the pressures and the bulk modulus, and isn't included in any value.", "lab_check": "This missed its check. It rests on three loose measurements of Cu's activation energy, with a mark of 25% on average. The last probably includes the energy of solution, and our mean top over the element is 58% under it. We found no value that we could use for amorphous Ta–N, Ta–Si–N, Ti–Si–N, W–N or a carbide. In 32 scored cases in metallic glasses the same barrier was on average 53% off, and too low in all. So these single hops' barriers and rates shouldn't be taken for those of long-range diffusion. No solution energy was checked.", "known_errors": "Sites differ, so in nitrides and carbides a case's mean solution energy has a standard error of about 0.24 eV (34% of its typical size), and its mean barrier one of 0.23 eV (18%). In other hosts those are 0.16 eV (26%) and 0.18 eV (16%). A missed path leaves a barrier too high, and a missed site leaves a solution energy too high and usually its barrier too low. A settling of the glass that no run exposed counts as binding, and leaves a solution energy too low. The later rounds of the search lowered the first round's top by over 0.1 eV in 161 of 791 voids. In 5% of hops the motion across the top is chiefly the host's, so the barrier of the guest's own step may differ. In 15 cases, a search twice as hard from another seed moved 90 solution energies by a mean of 0.24 eV (31% of their mean size): 22 down and 14 up by over 0.1 eV, and at worst by 2.0. It moved 88 barriers by a mean of 0.29 eV (22% of their mean size): 22 down and 24 up by over 0.1 eV, and at worst by 2.5. It moved those 15 cases' mean barriers by a mean of 0.16 eV (12% of their mean size). Going from the one k-point to the mesh moved 1309 barriers of voids and vacancies by a mean of 0.05 eV (5% of their mean size), and a 3×3×3 mesh then moved 16 voids' barriers by a mean of 0.02 eV (1% of their mean size). VASP's r²SCAN, on the same structures, differed from 23 barriers by a mean of 0.005 eV (0.5% of their mean size). The test of a top's order left 13 voids' barriers unchanged, 12 of them in metallic glasses. Three more, in trial cells of nitrides, gave no comparison, as the repeat found a lower start. No larger cell was tried.", "the_host": {"cells": "3 periodic cells with no surface, chosen from four or five for a low energy and no strong Bragg peak, though so small a cell can be partly ordered or demixed. Learned potentials quenched them from the melt (NEP89, under 1 GPa, at about 100 K/ps; PET-MAD-S 1.6 at about 800 K/ps), with springs to keep hot anions from pairing. The learned PET-MAD-S 1.6 annealed each briefly and kept whichever of 380 or more local disturbances, swaps of unlike atoms among them, lowered it, and r²SCAN relaxed it to about zero stress. Such a glass can still settle further, and a deposited film can be more porous, less pure or crystalline.", "atoms_in_a_cell": {"C": 20, "N": 50, "Ti": 50}, "in_r²SCAN_without_spin": {"density_g_cm3": 4.28, "one_cell's_rough_bulk_modulus_GPa": 150, "states_at_the_Fermi_level_per_eV_and_atom": 0.25, "mean_Bader_charges_e": {"C": -0.75, "N": -1.59, "Ti": 1.89}}}, "over_the_voids": {"solution_energy_eV": {"count": 6, "mean": {"r²SCAN": 1.31, "PBEsol": 0.85, "RPBE": 1.46}, "r²SCAN's_range": [0.62, 2.08], "r²SCAN's_standard_error": 0.24, "methods'_agreement_beyond_0.05_eV": {"on_each_member's_sign": {"agree": 5, "disagree": 0, "too_close_to_tell": 1}, "on_each_pair's_order": {"agree": 12, "disagree": 2, "too_close_to_tell": 1}}}, "barrier_eV": {"count": 6, "mean": {"r²SCAN": 1.23, "PBEsol": 1.05, "RPBE": 1.09}, "r²SCAN's_range": [0.39, 1.65], "r²SCAN's_standard_error": 0.2, "methods'_agreement_beyond_0.05_eV": {"on_each_member's_sign": {"agree": 6, "disagree": 0}, "on_each_pair's_order": {"agree": 10, "disagree": 3, "too_close_to_tell": 2}}}, "top_over_the_element_eV": {"count": 6, "mean": {"r²SCAN": 2.54, "PBEsol": 1.9, "RPBE": 2.55}, "r²SCAN's_range": [1.08, 3.73], "r²SCAN's_standard_error": 0.36, "methods'_agreement_beyond_0.05_eV": {"on_each_member's_sign": {"agree": 6, "disagree": 0}, "on_each_pair's_order": {"agree": 12, "disagree": 2, "too_close_to_tell": 1}}}}, "voids": [{"cell": 1, "solution_energy_eV": {"r²SCAN": 0.62, "PBEsol": 0.34, "RPBE": 0.72}, "barrier_eV": {"r²SCAN": 1.44, "PBEsol": 1.32, "RPBE": 1.41}, "top_over_the_element_eV": {"r²SCAN": 2.05, "PBEsol": 1.66, "RPBE": 2.13}, "end_over_start_eV": {"r²SCAN": 0.77, "PBEsol": 0.9, "RPBE": 0.74}, "log10_of_the_hop's_rate_per_s": {"100 °C": {"r²SCAN": -6.5, "PBEsol": -4.9, "RPBE": -6.2, "spread": 1.6}, "400 °C": {"r²SCAN": 2.4, "PBEsol": 3.3, "RPBE": 2.6, "spread": 0.9}}, "host_settled_in_another_run_by_eV": {"r²SCAN": 0.27}, "in_r²SCAN": {"start's_distance_from_the_void_Å": 3.1, "at_the_start": {"neighbours": {"C": {"count": 4, "shortest_Å": 1.98, "mean_Å": 2.06}, "N": {"count": 2, "shortest_Å": 2.07, "mean_Å": 2.07}, "Ti": {"count": 7, "shortest_Å": 2.52, "mean_Å": 3.07}}, "charge_e": 1.24, "volume_Å³": 14.5, "moment_μB": 0.0, "atoms_near": "C -0.93 0.52 -1.67; C -1.69 -0.14 1.15; N 1.18 1.70 0.08; N 1.82 -0.99 -0.15; C -0.78 -0.88 -1.74; C -1.54 -1.35 0.54; Ti 0.25 -2.49 -0.29; Ti 2.27 0.79 -1.47; Ti -0.30 2.57 -1.33; Ti -2.87 -0.33 -1.06; Ti 0.25 2.82 1.54; C -2.33 0.45 2.25; N -1.45 3.05 0.34; Ti 0.27 0.39 -3.43; N 1.24 1.97 -2.58; Ti 2.65 -1.73 1.48; N 1.93 -0.67 -2.92"}, "host_atoms_displaced_over_1_Å_at_the_start": {"N": 1, "Ti": 1}, "rise_in_the_cell's_pressure_on_insertion_GPa": 1.83, "estimated_change_at_a_relaxed_volume_eV": {"solution_energy": -0.1, "barrier": 0.06}, "at_the_top": {"neighbours": {"C": {"count": 4, "shortest_Å": 2.03, "mean_Å": 2.26}, "N": {"count": 3, "shortest_Å": 2.1, "mean_Å": 2.17}, "Ti": {"count": 7, "shortest_Å": 2.6, "mean_Å": 3.1}}, "charge_e": 1.14, "volume_Å³": 14.7, "moment_μB": 0.0, "atoms_near": "C -1.59 -1.26 -0.02; N 1.01 1.77 -0.54; C -2.14 -0.03 0.29; N 1.66 -1.02 -0.95; C -0.80 0.49 -2.03; N -0.30 0.57 2.15; Ti -0.03 -2.43 -0.92; C -0.93 -0.79 -2.33; Ti 0.03 2.69 0.98; Ti 1.90 0.82 -2.05; C -1.66 0.60 2.48; Ti 2.42 -1.72 0.71; C -2.66 0.50 1.52; Ti -0.49 2.59 -1.94; Ti 1.28 -0.72 3.14; N -1.65 3.04 -0.29; N 1.19 -2.38 2.24; Ti -3.08 -0.27 -1.70; N 1.80 2.36 1.93"}, "moving_most_across_the_top": "the guest", "at_the_end": {"neighbours": {"C": {"count": 1, "shortest_Å": 2.04, "mean_Å": 2.04}, "N": {"count": 3, "shortest_Å": 2.06, "mean_Å": 2.12}, "Ti": {"count": 8, "shortest_Å": 2.48, "mean_Å": 2.91}}, "charge_e": 0.65, "volume_Å³": 17.4, "moment_μB": 0.0}, "jump_Å": 2.39, "neighbours_left_behind": 7, "other_atoms_that_moved_over_1_Å": [], "band": [[0.0, 0.0], [0.1, 0.2], [0.3, 0.84], [0.7, 1.37], [0.9, 1.16], [1.4, 1.09], [1.8, 0.63], [1.9, 0.73], [2.1, 0.94], [2.3, 0.87], [2.4, 0.72]], "band's_warnings": ["neb_end_point"], "other_bands'_tops_eV": ["1.69 (unfinished)", "2.31 (unfinished)", "2.50 (unfinished)", "2.95 (unfinished)", "3.06 (unfinished)"], "moved_with_spin": false, "rise_in_the_cell's_pressure_from_start_to_top_GPa": -0.74}}, {"cell": 1, "solution_energy_eV": {"r²SCAN": 0.69, "PBEsol": -0.03, "RPBE": 0.95}, "barrier_eV": {"r²SCAN": 0.39, "PBEsol": 0.4, "RPBE": 0.26}, "top_over_the_element_eV": {"r²SCAN": 1.08, "PBEsol": 0.37, "RPBE": 1.2}, "end_over_start_eV": {"r²SCAN": 0.23, "PBEsol": -0.06, "RPBE": -0.15}, "log10_of_the_hop's_rate_per_s": {"100 °C": {"r²SCAN": 7.6, "PBEsol": 7.4, "RPBE": 9.4, "spread": 2.0}, "400 °C": {"r²SCAN": 10.2, "PBEsol": 10.1, "RPBE": 11.2, "spread": 1.1}}, "in_r²SCAN": {"start's_distance_from_the_void_Å": 0.3, "at_the_start": {"neighbours": {"C": {"count": 3, "shortest_Å": 2.21, "mean_Å": 2.29}, "N": {"count": 3, "shortest_Å": 2.01, "mean_Å": 2.12}, "Ti": {"count": 7, "shortest_Å": 2.67, "mean_Å": 2.87}}, "charge_e": 0.95, "volume_Å³": 14.9, "moment_μB": 0.0, "atoms_near": "N -0.62 -1.84 -0.53; N 0.11 2.07 0.15; C 1.56 -0.59 1.45; C 1.96 -1.04 0.19; N -2.04 0.07 1.03; C -0.76 1.01 -2.09; Ti 1.11 -1.76 -1.68; Ti -1.54 -1.85 1.44; Ti -1.52 1.99 1.28; Ti 1.22 2.00 -1.55; Ti 1.62 1.86 1.46; Ti -1.49 -0.93 -2.30; N 0.06 1.61 2.73; Ti 0.40 -0.18 3.21; N 2.80 1.64 -0.31; C 2.87 -1.92 -0.25; N -0.74 2.31 -2.47; N -3.17 -0.13 -1.51; C 2.41 -0.69 2.55"}, "host_atoms_displaced_over_1_Å_at_the_start": {}, "rise_in_the_cell's_pressure_on_insertion_GPa": -0.06, "estimated_change_at_a_relaxed_volume_eV": {"solution_energy": 0.0, "barrier": 0.0}, "at_the_top": {"neighbours": {"C": {"count": 1, "shortest_Å": 2.0, "mean_Å": 2.0}, "N": {"count": 3, "shortest_Å": 2.01, "mean_Å": 2.04}, "Ti": {"count": 7, "shortest_Å": 2.6, "mean_Å": 2.87}}, "charge_e": 0.97, "volume_Å³": 15.2, "moment_μB": 0.0, "atoms_near": "C -0.13 0.77 -1.84; N 0.59 1.89 0.36; N -0.02 -2.00 -0.25; N -1.54 -0.22 1.38; Ti -0.98 1.82 1.57; Ti -0.84 -1.30 -2.15; Ti 1.77 1.78 -1.31; Ti -0.95 -2.09 1.74; N -2.61 -0.37 -1.25; Ti 1.85 -1.89 -1.28; C 2.15 -1.01 1.85; C 2.55 -1.59 0.66; Ti -2.20 1.50 -1.55; Ti 2.12 1.53 1.66; N -0.18 2.08 -2.31; N 0.59 1.27 2.95; N -2.36 2.42 0.14; N 3.29 1.30 -0.04"}, "moving_most_across_the_top": "the guest", "at_the_end": {"neighbours": {"C": {"count": 1, "shortest_Å": 2.05, "mean_Å": 2.05}, "N": {"count": 4, "shortest_Å": 1.94, "mean_Å": 2.05}, "Ti": {"count": 6, "shortest_Å": 2.52, "mean_Å": 2.97}}, "charge_e": 1.43, "volume_Å³": 13.7, "moment_μB": 0.0}, "jump_Å": 2.61, "neighbours_left_behind": 7, "other_atoms_that_moved_over_1_Å": ["Ti 1.7"], "band": [[0.0, 0.0], [0.7, 0.4], [1.1, 0.19], [1.2, 0.14], [1.2, 0.08], [1.3, 0.05], [1.7, 0.03], [1.8, 0.27], [2.1, 0.32], [2.5, 0.28], [2.6, 0.3]], "band's_warnings": ["neb_end_point"], "other_bands'_tops_eV": ["1.25", "2.01 (unfinished)", "2.23 (unfinished)", "2.65 (unfinished)"], "moved_with_spin": false, "rise_in_the_cell's_pressure_from_start_to_top_GPa": 0.45}}, {"cell": 2, "solution_energy_eV": {"r²SCAN": 1.31, "PBEsol": 0.76, "RPBE": 1.55}, "barrier_eV": {"r²SCAN": 1.55, "PBEsol": 1.52, "RPBE": 1.23}, "top_over_the_element_eV": {"r²SCAN": 2.85, "PBEsol": 2.28, "RPBE": 2.78}, "end_over_start_eV": {"r²SCAN": 1.27, "PBEsol": 1.23, "RPBE": 0.91}, "log10_of_the_hop's_rate_per_s": {"100 °C": {"r²SCAN": -8.0, "PBEsol": -7.7, "RPBE": -3.7, "spread": 4.3}, "400 °C": {"r²SCAN": 1.6, "PBEsol": 1.7, "RPBE": 3.9, "spread": 2.3}}, "in_r²SCAN": {"start's_distance_from_the_void_Å": 0.3, "at_the_start": {"neighbours": {"N": {"count": 5, "shortest_Å": 2.15, "mean_Å": 2.23}, "Ti": {"count": 10, "shortest_Å": 2.75, "mean_Å": 3.07}}, "charge_e": 0.47, "volume_Å³": 18.3, "moment_μB": 0.0, "atoms_near": "N 1.23 -0.83 -1.56; N -0.48 1.25 1.68; N 1.69 1.44 -0.30; N -1.11 1.84 -0.76; N -1.69 -1.38 0.85; Ti 0.18 2.71 0.46; Ti 0.82 -2.62 -0.63; Ti -2.58 0.49 -1.05; Ti -0.30 -0.82 -2.76; Ti 1.16 0.59 2.63; Ti 2.91 -0.40 -0.31; Ti -1.93 0.01 2.27; C -2.97 -0.94 0.47; C 1.66 2.30 -1.43; N 2.79 -0.35 1.69; N -2.06 -0.11 -2.75; Ti -0.71 -2.62 2.18; Ti -0.38 2.33 -2.58; Ti 2.03 -2.13 1.97"}, "host_atoms_displaced_over_1_Å_at_the_start": {}, "rise_in_the_cell's_pressure_on_insertion_GPa": -0.21, "estimated_change_at_a_relaxed_volume_eV": {"solution_energy": 0.0, "barrier": -0.05}, "at_the_top": {"neighbours": {"C": {"count": 1, "shortest_Å": 2.16, "mean_Å": 2.16}, "N": {"count": 4, "shortest_Å": 2.08, "mean_Å": 2.12}, "Ti": {"count": 7, "shortest_Å": 2.54, "mean_Å": 2.85}}, "charge_e": 0.85, "volume_Å³": 16.3, "moment_μB": 0.0, "cell's_moment_μB": 0.6, "atoms_near": "N 1.61 1.06 0.78; N -1.41 1.52 0.34; N 1.26 -1.53 -0.71; C 1.30 1.66 -0.48; N -1.65 -0.64 -1.26; Ti -0.66 1.82 -1.65; Ti -0.21 -1.48 -2.08; Ti -0.02 2.19 1.59; Ti 1.95 0.03 -1.98; Ti -2.90 0.17 -0.02; Ti 2.79 -0.93 0.60; N 0.19 0.38 -2.99; N -0.65 0.97 2.95; N -1.96 -1.95 1.96; Ti 0.92 -3.34 0.20"}, "moving_most_across_the_top": "the guest", "at_the_end": {"neighbours": {"C": {"count": 1, "shortest_Å": 2.05, "mean_Å": 2.05}, "N": {"count": 4, "shortest_Å": 1.97, "mean_Å": 2.09}, "Ti": {"count": 6, "shortest_Å": 2.52, "mean_Å": 2.73}}, "charge_e": 1.01, "volume_Å³": 15.2, "moment_μB": 0.0}, "jump_Å": 2.03, "neighbours_left_behind": 9, "other_atoms_that_moved_over_1_Å": ["Ti 1.1", "Ti 1.1"], "band": [[0.0, 0.0], [0.0, 0.15], [0.5, 1.22], [0.8, 1.2], [1.1, 1.54], [1.2, 1.38], [1.4, 0.96], [1.6, 0.7], [1.8, 0.78], [1.9, 0.91], [2.0, 1.17]], "band's_warnings": ["neb_end_point"], "other_bands'_tops_eV": ["1.77 (unfinished)", "2.15 (unfinished)", "2.23 (unfinished)", "2.38 (unfinished)"], "moved_with_spin": false, "rise_in_the_cell's_pressure_from_start_to_top_GPa": 1.6}}, {"cell": 2, "solution_energy_eV": {"r²SCAN": 1.76, "PBEsol": 1.31, "RPBE": 2.06}, "barrier_eV": {"r²SCAN": 0.91, "PBEsol": 0.87, "RPBE": 0.78}, "top_over_the_element_eV": {"r²SCAN": 2.66, "PBEsol": 2.18, "RPBE": 2.83}, "end_over_start_eV": {"r²SCAN": -0.93, "PBEsol": -0.88, "RPBE": -1.0}, "log10_of_the_hop's_rate_per_s": {"100 °C": {"r²SCAN": 0.7, "PBEsol": 1.1, "RPBE": 2.4, "spread": 1.7}, "400 °C": {"r²SCAN": 6.4, "PBEsol": 6.6, "RPBE": 7.3, "spread": 0.9}}, "in_r²SCAN": {"start's_distance_from_the_void_Å": 1.4, "at_the_start": {"neighbours": {"C": {"count": 1, "shortest_Å": 2.69, "mean_Å": 2.69}, "N": {"count": 4, "shortest_Å": 2.02, "mean_Å": 2.07}, "Ti": {"count": 6, "shortest_Å": 2.5, "mean_Å": 2.98}}, "charge_e": 0.9, "volume_Å³": 18.0, "moment_μB": 0.3, "cell's_moment_μB": 0.6, "moment's_size_in_each_method_μB": {"r²SCAN": 0.3, "PBEsol": 0.0, "RPBE": 0.0}, "atoms_near": "N -1.28 0.16 -1.56; N 1.28 0.92 1.28; N -1.21 -0.80 1.53; N 1.45 0.15 -1.54; Ti 2.39 -0.67 0.33; Ti 1.44 2.05 -0.62; C -2.38 0.82 -0.94; Ti 0.54 -0.23 2.74; Ti -2.46 -1.88 0.17; N 1.73 -1.91 1.91; C -2.20 2.22 -0.91; Ti -0.19 -2.63 2.04; N -3.42 0.04 -0.45; Ti -2.22 0.81 2.62; N 0.01 2.47 -2.57"}, "host_atoms_displaced_over_1_Å_at_the_start": {}, "rise_in_the_cell's_pressure_on_insertion_GPa": -0.4, "estimated_change_at_a_relaxed_volume_eV": {"solution_energy": 0.0, "barrier": 0.0}, "at_the_top": {"neighbours": {"C": {"count": 2, "shortest_Å": 2.1, "mean_Å": 2.15}, "N": {"count": 3, "shortest_Å": 2.01, "mean_Å": 2.06}, "Ti": {"count": 6, "shortest_Å": 2.69, "mean_Å": 3.07}}, "charge_e": 1.01, "volume_Å³": 17.4, "moment_μB": 0.0, "atoms_near": "N 1.78 0.30 0.88; N -0.59 -0.56 -1.85; C -1.26 1.46 -0.83; N -0.61 -1.52 1.40; C -1.77 0.08 -1.31; Ti 2.17 1.32 -0.88; Ti 1.18 -0.86 2.39; Ti -1.54 0.14 2.44; N -2.75 -0.71 -0.70; Ti -1.71 -2.62 -0.02; N 2.47 -0.39 -1.96; N -1.36 2.02 2.07; N 1.31 3.09 -0.35; C -1.93 2.72 -0.71; Ti 3.17 -1.26 0.12; N 0.74 1.80 -2.85; Ti -1.04 0.75 -3.24; N 0.03 0.15 3.58; Ti -0.12 3.16 -1.71"}, "moving_most_across_the_top": "the guest", "at_the_end": {"neighbours": {"C": {"count": 3, "shortest_Å": 2.25, "mean_Å": 2.26}, "N": {"count": 4, "shortest_Å": 2.08, "mean_Å": 2.18}, "Ti": {"count": 7, "shortest_Å": 2.75, "mean_Å": 3.05}}, "charge_e": 1.17, "volume_Å³": 15.1, "moment_μB": 0.0}, "jump_Å": 3.11, "neighbours_left_behind": 7, "other_atoms_that_moved_over_1_Å": [], "band": [[0.0, 0.0], [0.5, 0.66], [1.0, 0.94], [1.2, 0.85], [1.6, 0.67], [1.8, 0.82], [2.4, 0.51], [3.1, -0.73], [3.2, -0.82], [3.5, -0.86], [3.1, -0.96]], "other_bands'_tops_eV": ["0.95", "0.95", "0.97", "1.33 (unfinished)", "1.80 (unfinished)"], "moved_with_spin": false, "rise_in_the_cell's_pressure_from_start_to_top_GPa": 0.65}}, {"cell": 3, "solution_energy_eV": {"r²SCAN": 1.38, "PBEsol": 1.07, "RPBE": 1.43}, "barrier_eV": {"r²SCAN": 1.46, "PBEsol": 1.0, "RPBE": 1.22}, "top_over_the_element_eV": {"r²SCAN": 2.84, "PBEsol": 2.07, "RPBE": 2.64}, "end_over_start_eV": {"r²SCAN": 0.42, "PBEsol": -0.02, "RPBE": 0.31}, "log10_of_the_hop's_rate_per_s": {"100 °C": {"r²SCAN": -6.8, "PBEsol": -0.6, "RPBE": -3.5, "spread": 6.2}, "400 °C": {"r²SCAN": 2.2, "PBEsol": 5.7, "RPBE": 4.0, "spread": 3.5}}, "in_r²SCAN": {"start's_distance_from_the_void_Å": 0.2, "at_the_start": {"neighbours": {"C": {"count": 1, "shortest_Å": 2.18, "mean_Å": 2.18}, "N": {"count": 3, "shortest_Å": 2.08, "mean_Å": 2.1}, "Ti": {"count": 8, "shortest_Å": 2.68, "mean_Å": 2.89}}, "charge_e": 0.15, "volume_Å³": 19.4, "moment_μB": 0.0, "atoms_near": "N -1.16 -1.17 -1.27; N 0.93 0.73 -1.74; N -1.36 -0.84 1.38; C 1.85 0.87 -0.75; Ti 0.69 -1.33 -2.22; Ti -0.67 -2.59 0.26; Ti -1.55 1.31 1.79; Ti 0.41 -0.88 2.60; Ti -2.80 -0.32 -0.62; Ti 2.38 -1.58 0.64; Ti 2.63 1.27 1.04; N 1.00 -2.69 1.42; N 2.22 -0.11 2.36; N 2.04 -2.23 -1.17; N -3.00 1.34 0.46; Ti 1.09 2.99 -1.08; N -0.74 3.03 -1.71; N -1.15 3.14 1.23"}, "host_atoms_displaced_over_1_Å_at_the_start": {}, "rise_in_the_cell's_pressure_on_insertion_GPa": 1.03, "estimated_change_at_a_relaxed_volume_eV": {"solution_energy": -0.02, "barrier": -0.03}, "at_the_top": {"neighbours": {"N": {"count": 5, "shortest_Å": 1.86, "mean_Å": 2.14}, "Ti": {"count": 7, "shortest_Å": 2.62, "mean_Å": 2.98}}, "charge_e": 1.2, "volume_Å³": 15.4, "moment_μB": 0.0, "atoms_near": "N 0.59 -1.23 -1.26; N 0.67 -0.27 1.88; N -1.90 -0.73 0.25; N -0.94 1.81 0.81; N 2.14 0.94 -1.04; Ti -2.17 1.31 -0.69; Ti 1.19 -2.28 0.54; Ti -1.08 -1.33 2.03; Ti 0.41 1.78 2.29; N -2.14 0.31 -2.36; Ti 2.48 -0.77 -1.97; Ti -0.61 -0.46 -3.19; N -0.37 -3.08 1.34; Ti -0.29 3.49 -0.19"}, "moving_most_across_the_top": "the guest", "at_the_end": {"neighbours": {"N": {"count": 5, "shortest_Å": 1.95, "mean_Å": 2.08}, "Ti": {"count": 8, "shortest_Å": 2.53, "mean_Å": 3.02}}, "charge_e": 1.3, "volume_Å³": 14.5, "moment_μB": 0.0}, "jump_Å": 2.61, "neighbours_left_behind": 7, "other_atoms_that_moved_over_1_Å": ["Ti 2.1"], "band": [[0.0, 0.0], [0.1, 0.26], [0.5, 0.49], [0.6, 0.89], [1.0, 1.06], [1.3, 1.24], [1.4, 1.02], [2.0, 1.4], [2.4, 1.18], [2.6, 0.87], [2.6, 0.38]], "other_bands'_tops_eV": ["1.40", "1.57", "2.25", "2.29", "2.20 (unfinished)", "2.29 (unfinished)", "2.81 (unfinished)"], "moved_with_spin": false, "rise_in_the_cell's_pressure_from_start_to_top_GPa": 0.44}}, {"cell": 3, "solution_energy_eV": {"r²SCAN": 2.08, "PBEsol": 1.65, "RPBE": 2.05}, "barrier_eV": {"r²SCAN": 1.65, "PBEsol": 1.16, "RPBE": 1.64}, "top_over_the_element_eV": {"r²SCAN": 3.73, "PBEsol": 2.81, "RPBE": 3.7}, "end_over_start_eV": {"r²SCAN": 1.12, "PBEsol": 0.69, "RPBE": 1.14}, "log10_of_the_hop's_rate_per_s": {"100 °C": {"r²SCAN": -9.3, "PBEsol": -2.7, "RPBE": -9.3, "spread": 6.6}, "400 °C": {"r²SCAN": 0.8, "PBEsol": 4.5, "RPBE": 0.8, "spread": 3.7}}, "in_r²SCAN": {"start's_distance_from_the_void_Å": 0.5, "at_the_start": {"neighbours": {"C": {"count": 1, "shortest_Å": 2.61, "mean_Å": 2.61}, "N": {"count": 4, "shortest_Å": 2.08, "mean_Å": 2.12}, "Ti": {"count": 8, "shortest_Å": 2.59, "mean_Å": 2.89}}, "charge_e": 0.38, "volume_Å³": 17.4, "moment_μB": 0.0, "atoms_near": "N 0.56 -0.01 -2.01; N 1.55 1.42 -0.05; N -1.26 -1.69 -0.27; N -1.59 -0.30 1.44; Ti -2.12 1.42 0.45; C -1.99 -1.46 0.85; Ti -1.24 -0.98 -2.15; Ti 2.46 0.02 -1.20; Ti 0.37 2.57 1.16; Ti -0.34 -0.06 2.90; Ti 2.32 0.42 1.74; Ti 0.37 2.25 -1.89; N 2.75 -1.16 0.43; N -0.98 2.79 -0.70; N 0.92 1.43 2.83; C -3.02 0.48 -1.38; Ti 1.74 -2.49 1.60; N 1.46 -1.11 3.01; N 1.07 -3.40 -0.20; N -3.58 0.04 -0.24"}, "host_atoms_displaced_over_1_Å_at_the_start": {}, "rise_in_the_cell's_pressure_on_insertion_GPa": 1.34, "estimated_change_at_a_relaxed_volume_eV": {"solution_energy": -0.04, "barrier": 0.04}, "at_the_top": {"neighbours": {"C": {"count": 1, "shortest_Å": 2.55, "mean_Å": 2.55}, "N": {"count": 5, "shortest_Å": 2.05, "mean_Å": 2.12}, "Ti": {"count": 8, "shortest_Å": 2.55, "mean_Å": 2.92}}, "charge_e": 0.92, "volume_Å³": 15.7, "moment_μB": 0.3, "cell's_moment_μB": 0.3, "moment's_size_in_each_method_μB": {"r²SCAN": 0.4, "PBEsol": 0.0, "RPBE": 0.0}, "atoms_near": "N 0.10 -1.96 0.60; N -2.06 -0.11 0.49; N 1.86 0.42 0.93; N -0.17 1.71 -1.31; N -0.97 -0.80 -1.77; C 1.07 -2.28 -0.37; Ti -2.00 0.93 -1.29; Ti 1.73 1.85 -0.57; Ti 0.88 -0.93 2.34; Ti 0.53 0.16 -2.78; Ti 2.73 -0.86 -0.54; Ti -1.89 -1.98 1.34; N 2.41 0.34 -2.03; C -2.73 0.23 1.61; Ti -0.77 -2.91 -1.42; Ti 1.46 2.03 2.32; N 0.96 3.30 0.66"}, "moving_most_across_the_top": "the guest", "at_the_end": {"neighbours": {"C": {"count": 1, "shortest_Å": 2.13, "mean_Å": 2.13}, "N": {"count": 5, "shortest_Å": 2.02, "mean_Å": 2.14}, "Ti": {"count": 7, "shortest_Å": 2.57, "mean_Å": 2.82}}, "charge_e": 1.07, "volume_Å³": 14.1, "moment_μB": 0.0}, "jump_Å": 2.34, "neighbours_left_behind": 8, "other_atoms_that_moved_over_1_Å": [], "band": [[0.0, 0.0], [0.1, 0.4], [0.6, 0.43], [1.0, 0.82], [1.4, 1.09], [1.7, 0.99], [1.8, 1.04], [1.8, 1.37], [2.0, 1.57], [2.3, 1.06], [2.3, 1.04]], "other_bands'_tops_eV": ["1.75", "1.82", "2.10 (unfinished)", "2.16 (unfinished)", "2.97 (unfinished)"], "proposed_paths_that_gave_no_band": 2, "moved_with_spin": false, "rise_in_the_cell's_pressure_from_start_to_top_GPa": -1.08}}], "run_times": ["a search for paths on the learned potential PET-MAD-S 1.6 (121 atoms): 2,752 s on 16 vCPUs (Intel Xeon).", "r²SCAN relaxations and elastic bands in our DFT code, for a guest in a void, 18 runs (121 atoms): 14 to 144 s each on one H100.", "searches for saddles and their ends with a learned potential, and not DFT, 7 runs (121 atoms): 125 to 296 s each on one shared H100.", "a search for paths on the learned potential PET-MAD-S 1.6 (121 atoms): 3,016 s on 4 vCPUs (AMD EPYC).", "searches for lower electronic states, and single points in r²SCAN, PBEsol and RPBE, in our DFT code, 6 runs (121 atoms): 86 to 117 s each on one H100.", "r²SCAN relaxation of an element's crystal in our DFT code (2 atoms): 13 s on 8 vCPUs (AMD EPYC).", "PBEsol relaxation of an element's crystal in our DFT code (2 atoms): 9 s on 8 vCPUs (AMD EPYC).", "RPBE relaxation of an element's crystal in our DFT code (2 atoms): 10 s on 8 vCPUs (AMD EPYC).", "searches for lower electronic states, and single points in r²SCAN, PBEsol and RPBE, in our DFT code, 3 runs (120 atoms): 31 to 37 s each on one H200."]}